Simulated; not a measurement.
{"formula": "C16H12B2Mn2O6", "space_group": "P2_1/c", "property": "effective masses", "method": {"name": "r²SCAN+rVV10 without spin–orbit coupling or phonons, as the bare bands' conductivity masses, averaged over each edge's carriers at 300 K", "program": "The DFT code and BoltzTraP2 26.3.1"}, "notes": ["A carrier's mass is the harmonic mean over directions.", "The distance to the next band is the least at one k-point, among the states within 0.1 eV of the edge.", "A density-of-states mass gives the effective density of states at 300 K, and can lie under the conductivity mass where a band isn't parabolic.", "Values are capped at 50 mₑ. A heavier mass is only rough, and the interpolation's noise can make it far too light.", "Coordinates of k are in the reciprocal axes of the conventional cell.", "The remaining notes are on the crystal's structure and ground state.", "In a crystal of molecules, the gap in r²SCAN+rVV10 was typically 35 to 45% narrower than by G₀W₀ in our tests."], "values": {"electron_mass_mₑ": 14, "electron_masses_by_direction_mₑ": {"along b": 11, "normal to the ab plane": 12, "along a": 25}, "electron_density_of_states_mass_mₑ": 12, "effective_density_of_conduction_states_at_300_K_per_cm3": 1e+21, "conduction_bottom_at": "Γ", "distance_to_the_next_conduction_band_eV": 0.0, "hole_mass_mₑ": "over 50", "hole_masses_by_direction_mₑ": {"along b": 41, "at 7° from [10−1]": "over 50", "at 24° from [101]": "over 50"}, "hole_density_of_states_mass_mₑ": 28, "effective_density_of_valence_states_at_300_K_per_cm3": 3.7e+21, "valence_top_at": "zone-boundary point k = (0.5, 0, 0)", "distance_to_the_next_valence_band_eV": 0.0}, "structure": {"cell": {"a": 6.522, "b": 10.887, "c": 11.475, "beta": 98.07}, "sites": [["Mn", "4e", 0.2273, 0.2128, 0.0642], ["H", "4e", 0.0683, 0.198, 0.3328], ["H", "4e", 0.1026, 0.6916, 0.8146], ["H", "4e", 0.2057, 0.7158, 0.5339], ["H", "4e", 0.2379, 0.0549, 0.6868], ["H", "4e", 0.4189, 0.5761, 0.9956], ["H", "4e", 0.4112, 0.0289, 0.3486], ["B", "4e", 0.401, 0.0357, 0.4512], ["C", "4e", -0.021, 0.176, 0.6114], ["C", "4e", 0.0671, 0.1783, 0.4249], ["C", "4e", 0.0773, 0.7238, 1.0048], ["C", "4e", 0.1346, 0.0758, 0.1215], ["C", "4e", 0.1581, 0.1029, 0.6113], ["C", "4e", 0.2165, 0.103, 0.4955], ["C", "4e", 0.3495, 0.1312, 0.9595], ["C", "4e", 0.4548, 0.2118, 0.1687], ["O", "4e", 0.0699, 0.5124, 0.6587], ["O", "4e", 0.3962, 0.7117, 0.2637], ["O", "4e", 0.4283, 0.0795, 0.8899]], "relaxed_in": "r²SCAN+rVV10", "starting_structure": "a measured one from the Crystallography Open Database"}, "ground_state": {"method": "r²SCAN+rVV10", "program": "dft", "energy_above_hull_meV_per_atom": 437, "magnetic_order": "none"}, "notes_on_the_results": {"notes": ["The valence band comes within 0.02 eV of its top at Γ too.", "Holes, whose edge lies at the zone-boundary point k = (0.5, 0, 0): 40.8 mₑ along b, 120 at 7° from [10−1] and 190 at 24° from [101], with a harmonic mean of 79. Their band comes within 0.02 eV of that edge at Γ, where the gap counts as direct. Their density-of-states mass, with all bands and valleys, is 28.1 mₑ. At the edge's own wavevector, the next band lies 0.02 eV lower. Among the states within 0.1 eV of the edge, that vertical distance falls to zero.", "The remaining notes are on the crystal's structure and ground state.", "Its volume ends 9% smaller and its cell's c ends 6% shorter than in the measured structure from which it began. The calculation leaves out thermal and zero-point expansion."], "on_the_method": {"known_error": "We have no test on crystals of molecules or on bands as narrow as its electrons' and holes', whose masses depend strongly on the functional, and whose real carriers often hop as small polarons."}}, "run_times": {"this_property": ["r²SCAN+rVV10 single point with band energies, 6 runs (76 atoms, 16 k-points): from 16 s (bands at 1 k-point) to 1.8 min (bands at 152 k-points) on 16 vCPUs (Intel Xeon), summing to 6.7 min.", "BoltzTraP2, band interpolation and Boltzmann transport (76 atoms, 13 bands, 246 irreducible k-points): 3 s on 4 vCPUs (AMD EPYC).", "Together these used 1.8 vCPU-hours."]}}